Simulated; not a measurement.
{"material": "amorphous SiO₂/largely crystalline HfO₂ with an oxide layer of 50% Mg and 50% Ti", "family": "dipole layers between amorphous silica and largely crystalline hafnia", "design": {"dopant": "Mg", "codopant": "Ti", "share": 50}, "added_cations_1e14_per_cm2": {"Mg": 3.63, "Ti": 3.63}, "method": "Learned potentials made this structure. NEP89 quenched the two films, and PET-MAD relaxed them, and then, with every mass set to 25 u, melted the middle of the stack at 5000 K, held it at 3200 K for 4.5 ps, cooled it to 1400 K in 9 ps and then to 100 K, and relaxed it. r²SCAN at 500 eV (PAW, Γ point, dipole correction) then relaxed it for up to 12 steps, towards 0.12 eV/Å. Atoms tagged 0 stayed where the potentials put them, and those tagged 2 moved as one body. The undoped stacks' and crystalline oxides' values were calculated beforehand in the DFT code, with the same PAW files. A threshold shift is the vacuum step of a blank, which is the same stack with a layer of HfO₂, less this stack's.", "check_against_measurements": "This method missed its check: for six elements, differences between mean shifts were 0.32 V off, where 0.25 was allowed and predicting no change gives 0.44. That supports a large change's direction, and not its size. The other quantities are unchecked. Measured with Ti alone, in other stacks: about +0.25 V for 1 nm of its oxide (Maeng et al., Applied Physics Letters 96, 082905, 2010).", "limits": "There is no silicon channel, gate metal or fixed charge, and the layer was put at the interface by hand. The potentials have no explicit long-range electrostatics. PET-MAD's energies favour large dipoles more than r²SCAN's do, so it probably exaggerates differences between layers. The slab's free faces can set its gap. The melt's height is fixed by an assumed volume for each oxide, which the added thickness mostly repeats.", "note": "This is one small glass. Its step scatters from glass to glass by 0.6 to 1.2 V, depending on the layer, so only the mean of many is a prediction. A state's shares are as the DFT code divides it among the atoms, and another division would give other shares.", "zero_of_the_shifts": "The blank only adds HfO₂ to HfO₂, which should shift nothing, yet its vacuum step lies 0.26 ± 0.05 V from that of the stack with no layer, for an unknown cause. So the zero of these shifts is unsure by about that much, and those from the blank were mostly more negative than the measured ones. This layer's mean shift is negative from the blank and positive from the stack with no layer, so the calculation doesn't show which way it moves a threshold.", "threshold_shift_of_all_cells_V": {"mean": -0.203, "standard_error": 0.084, "cells": 128, "mean_from_the_stack_with_no_layer": 0.062}, "r2SCAN": {"vacuum_step_hafnia_less_silica_eV": -2.178, "slab_gap_eV": 3.196, "highest_filled_state_shares": {"Si": 0.01, "O": 0.94, "Hf": 0.03, "Mg": 0.01, "Ti": 0.01}, "lowest_empty_state_shares": {"Si": 0.02, "O": 0.24, "Hf": 0.04, "Mg": 0.0, "Ti": 0.7}, "threshold_shift_V": 0.326, "largest_force_left_eV_per_angstrom": 0.105, "dopants": {"Mg": {"effective_coordination_number": 3.68, "oxygen_bond_angstrom": 1.995, "share_of_its_oxygens_on_Si": 0.75, "share_of_its_oxygens_on_Hf": 0.17}, "Ti": {"effective_coordination_number": 4.1, "oxygen_bond_angstrom": 1.856, "share_of_its_oxygens_on_Si": 0.44, "share_of_its_oxygens_on_Hf": 0.56}}, "Si_O_Si_bridges": 38, "oxygens_on_one_Si": 20, "O_O_bonds": 0}, "structure_from_the_learned_potentials": {"cell_angstrom": [10.5, 10.5, 28.0], "elements": "Si Si Si O O O O O Si O O O O O O O O O Si O Si O O O Si O O O O O Si O Si O O Si Si O Si Si Si O O O Si O O O Si O O Si O Si Si O O O O O O O O Si O O O Si Si O Si Si Hf O O Hf Hf O Hf O O O O O O Hf O Hf O Hf Hf O O Hf Hf O O O O Hf O O Hf O O O O Hf Hf Hf O Hf O O O O O Hf O O O O O Hf O Hf Hf O Hf O O O Hf O Hf O O O O O Hf O O O Mg O O O O Ti O Ti O Mg Ti O Mg Mg O O O O O Ti", "tags": "10100011001001011011010010101011010110001111011001101101000110010101100012212221222112122222121212221112112111221111212111212122111122222121112111111111111111111111", "positions_angstrom": [[6.558, 8.478, 10.885], [5.356, 6.507, 5.671], [5.421, 1.829, 9.006], [4.18, 5.397, 5.51], [1.628, 4.806, 5.439], [1.114, 8.47, 7.606], [4.749, 3.007, 9.84], [9.473, 7.621, 15.503], [8.049, 5.33, 5.883], [6.78, 2.412, 8.336], [10.369, 4.707, 14.531], [6.089, 2.103, 5.819], [2.906, 4.525, 7.735], [1.055, 0.484, 17.482], [0.042, 10.028, 5.807], [3.626, 0.552, 11.872], [5.822, 4.589, 11.745], [6.75, 5.894, 5.078], [2.841, 5.594, 8.967], [6.761, 7.134, 11.774], [1.043, 8.726, 6.013], [5.682, 8.1, 9.517], [2.514, 9.02, 5.454], [9.442, 9.755, 8.139], [0.496, 1.555, 9.416], [4.476, 9.098, 7.358], [2.328, 7.319, 14.841], [7.927, 3.803, 6.392], [2.239, 8.563, 12.604], [8.487, 1.21, 6.588], [0.187, 4.626, 10.279], [1.794, 0.787, 9.867], [0.017, 8.71, 8.763], [1.102, 1.963, 12.896], [3.513, 2.834, 5.798], [3.312, 7.926, 13.646], [9.449, 10.006, 10.994], [0.571, 7.324, 5.353], [4.574, 1.642, 6.171], [4.758, 7.742, 8.192], [7.208, 1.364, 15.949], [9.641, 0.942, 10.232], [5.627, 0.615, 10.028], [8.034, 9.234, 10.686], [0.358, 5.767, 5.792], [0.548, 3.111, 9.901], [0.297, 9.143, 10.331], [5.62, 6.753, 7.254], [9.351, 6.058, 8.318], [1.412, 5.576, 9.735], [9.279, 4.956, 9.491], [4.083, 9.208, 5.777], [3.947, 5.38, 10.118], [1.03, 4.177, 15.544], [9.804, 0.37, 7.011], [9.629, 7.42, 9.064], [4.896, 7.964, 5.052], [0.142, 5.61, 7.413], [4.504, 1.344, 7.776], [5.951, 1.618, 12.502], [3.359, 3.607, 12.002], [0.369, 1.413, 7.715], [4.37, 0.25, 5.353], [4.48, 4.114, 10.958], [9.456, 5.36, 5.057], [8.876, 3.217, 12.734], [3.315, 7.041, 8.358], [9.527, 4.62, 13.097], [5.274, 0.499, 11.636], [8.207, 6.273, 7.204], [3.06, 4.377, 6.111], [7.349, 2.369, 6.8], [2.439, 0.912, 16.004], [9.898, 5.134, 22.892], [6.401, 7.941, 22.947], [4.723, 2.397, 18.412], [1.151, 9.092, 22.516], [9.9, 10.384, 22.893], [8.149, 3.841, 22.521], [2.488, 4.397, 14.921], [1.15, 7.622, 21.125], [1.148, 5.098, 20.934], [2.898, 5.134, 22.887], [9.813, 10.105, 12.578], [5.852, 4.458, 14.312], [2.9, 1.258, 21.417], [3.409, 1.085, 19.258], [8.152, 9.091, 22.52], [6.397, 2.691, 22.948], [6.399, 1.255, 21.422], [1.149, 3.842, 22.515], [8.147, 2.37, 21.134], [1.363, 10.378, 14.834], [2.9, 6.508, 21.417], [7.919, 4.876, 18.8], [4.658, 10.347, 20.935], [8.272, 5.653, 13.524], [2.901, 7.944, 22.943], [4.655, 5.098, 20.936], [4.65, 3.842, 22.518], [3.412, 3.897, 19.069], [2.817, 6.319, 19.183], [9.866, 7.199, 17.503], [8.15, 7.621, 21.131], [3.452, 2.583, 16.902], [4.153, 5.281, 16.798], [8.149, 5.095, 20.937], [2.702, 6.841, 16.687], [5.482, 8.935, 16.002], [0.878, 9.683, 18.891], [4.652, 7.622, 21.129], [9.897, 1.256, 21.42], [4.256, 8.952, 14.467], [9.913, 5.972, 19.168], [8.226, 5.909, 17.022], [6.475, 6.405, 19.32], [8.149, 10.346, 20.938], [4.323, 3.664, 15.404], [6.399, 5.132, 22.894], [0.679, 2.654, 16.038], [5.974, 2.339, 16.478], [1.078, 5.273, 16.92], [1.148, 10.347, 20.933], [7.862, 10.343, 18.772], [9.903, 7.944, 22.943], [4.354, 9.756, 18.849], [4.653, 9.092, 22.518], [1.147, 2.371, 21.126], [1.55, 4.662, 18.946], [4.31, 7.77, 17.432], [6.058, 3.987, 18.69], [1.19, 7.98, 17.497], [6.401, 6.506, 21.421], [4.65, 2.372, 21.128], [9.899, 6.507, 21.419], [6.4, 10.382, 22.896], [2.901, 10.384, 22.886], [4.008, 10.348, 16.911], [2.898, 2.694, 22.941], [5.667, 9.434, 11.855], [4.71, 5.595, 18.75], [6.35, 9.223, 18.104], [9.9, 2.694, 22.945], [6.272, 1.097, 19.277], [6.989, 2.966, 13.324], [6.602, 10.423, 15.54], [8.07, 1.94, 14.733], [6.564, 7.35, 15.085], [10.472, 5.056, 11.845], [8.104, 6.489, 15.207], [3.524, 1.957, 14.467], [5.954, 5.965, 12.955], [4.311, 6.722, 13.1], [9.729, 1.541, 13.457], [2.804, 2.035, 12.748], [8.897, 3.352, 18.066], [2.155, 9.914, 11.122], [0.611, 9.034, 13.756], [8.31, 0.961, 17.165], [9.414, 8.823, 18.542], [2.675, 9.003, 19.347], [0.851, 2.899, 18.694], [9.807, 0.832, 19.297], [10.142, 2.049, 17.747]]}, "structure_after_r2SCAN": {"cell_angstrom": [10.5, 10.5, 28.0], "elements": "Si Si Si O O O O O Si O O O O O O O O O Si O Si O O O Si O O O O O Si O Si O O Si Si O Si Si Si O O O Si O O O Si O O Si O Si Si O O O O O O O O Si O O O Si Si O Si Si Hf O O Hf Hf O Hf O O O O O O Hf O Hf O Hf Hf O O Hf Hf O O O O Hf O O Hf O O O O Hf Hf Hf O Hf O O O O O Hf O O O O O Hf O Hf Hf O Hf O O O Hf O Hf O O O O O Hf O O O Mg O O O O Ti O Ti O Mg Ti O Mg Mg O O O O O Ti", "tags": "10100011001001011011010010101011010110001111011001101101000110010101100012212221222112122222121212221112112111221111212111212122111122222121112111111111111111111111", "positions_angstrom": [[6.619, 8.463, 10.822], [5.356, 6.507, 5.671], [5.442, 1.791, 8.994], [4.18, 5.397, 5.51], [1.628, 4.806, 5.439], [1.114, 8.47, 7.606], [4.704, 2.923, 9.833], [9.51, 7.454, 15.227], [8.049, 5.33, 5.883], [6.78, 2.412, 8.336], [10.317, 4.561, 14.37], [6.089, 2.103, 5.819], [2.906, 4.525, 7.735], [1.159, 0.288, 17.145], [0.042, 10.028, 5.807], [3.67, 0.42, 11.732], [5.942, 4.515, 11.606], [6.75, 5.894, 5.078], [2.87, 5.591, 8.954], [6.862, 7.094, 11.648], [1.043, 8.726, 6.013], [5.674, 8.113, 9.505], [2.514, 9.02, 5.454], [9.442, 9.755, 8.139], [0.519, 1.579, 9.397], [4.476, 9.098, 7.358], [2.352, 7.131, 14.583], [7.927, 3.803, 6.392], [2.244, 8.408, 12.352], [8.487, 1.21, 6.588], [0.228, 4.645, 10.208], [1.824, 0.856, 9.92], [0.017, 8.71, 8.763], [1.088, 1.953, 12.74], [3.513, 2.834, 5.798], [3.304, 7.803, 13.415], [9.46, 10.013, 10.929], [0.571, 7.324, 5.353], [4.574, 1.642, 6.171], [4.758, 7.742, 8.192], [7.286, 1.202, 15.6], [9.667, 0.966, 10.211], [5.705, 0.562, 9.984], [8.072, 9.235, 10.576], [0.358, 5.767, 5.792], [0.594, 3.141, 9.825], [0.331, 9.168, 10.298], [5.62, 6.753, 7.254], [9.351, 6.058, 8.318], [1.439, 5.615, 9.702], [9.286, 4.954, 9.485], [4.083, 9.208, 5.777], [3.995, 5.348, 10.077], [1.043, 4.011, 15.287], [9.804, 0.37, 7.011], [9.64, 7.416, 9.074], [4.896, 7.964, 5.052], [0.142, 5.61, 7.413], [4.504, 1.344, 7.776], [5.926, 1.599, 12.44], [3.451, 3.609, 12.004], [0.369, 1.413, 7.715], [4.37, 0.25, 5.353], [4.541, 4.084, 10.909], [9.456, 5.36, 5.057], [8.919, 3.154, 12.425], [3.315, 7.041, 8.358], [9.557, 4.52, 12.902], [5.317, 0.436, 11.582], [8.207, 6.273, 7.204], [3.06, 4.377, 6.111], [7.349, 2.369, 6.8], [2.57, 0.71, 15.68], [9.983, 4.85, 22.548], [6.486, 7.657, 22.603], [4.798, 2.08, 18.007], [1.236, 8.808, 22.172], [9.985, 10.1, 22.549], [8.233, 3.558, 22.177], [2.478, 4.254, 14.634], [1.235, 7.338, 20.782], [1.233, 4.814, 20.59], [2.983, 4.851, 22.544], [9.789, 10.062, 12.511], [5.911, 4.406, 14.137], [2.985, 0.975, 21.074], [3.476, 0.829, 18.937], [8.236, 8.807, 22.177], [6.481, 2.408, 22.604], [6.484, 0.971, 21.079], [1.234, 3.558, 22.172], [8.232, 2.087, 20.79], [1.515, 10.14, 14.551], [2.985, 6.225, 21.074], [7.994, 4.614, 18.462], [4.743, 10.064, 20.591], [8.281, 5.525, 13.288], [2.985, 7.661, 22.599], [4.74, 4.815, 20.592], [4.735, 3.558, 22.174], [3.494, 3.602, 18.743], [2.924, 6.063, 18.836], [9.959, 6.952, 17.21], [8.235, 7.338, 20.788], [3.482, 2.453, 16.556], [4.229, 5.116, 16.486], [8.234, 4.811, 20.594], [2.801, 6.669, 16.42], [5.59, 8.821, 15.645], [0.972, 9.467, 18.533], [4.737, 7.339, 20.786], [9.982, 0.972, 21.076], [4.224, 8.854, 14.236], [9.963, 5.726, 18.861], [8.273, 5.705, 16.724], [6.534, 6.125, 18.98], [8.234, 10.062, 20.594], [4.316, 3.52, 15.04], [6.484, 4.848, 22.551], [0.705, 2.475, 15.742], [6.021, 2.108, 16.15], [1.113, 5.077, 16.656], [1.233, 10.064, 20.59], [7.967, 10.093, 18.41], [9.988, 7.66, 22.6], [4.459, 9.496, 18.508], [4.738, 8.808, 22.174], [1.232, 2.087, 20.783], [1.655, 4.386, 18.613], [4.329, 7.736, 17.042], [6.143, 3.675, 18.361], [1.254, 7.777, 17.194], [6.486, 6.222, 21.078], [4.735, 2.089, 20.784], [9.984, 6.223, 21.076], [6.485, 10.098, 22.553], [2.986, 10.101, 22.542], [4.238, 10.327, 16.643], [2.982, 2.411, 22.598], [5.785, 9.402, 11.847], [4.797, 5.239, 18.444], [6.492, 8.974, 17.675], [9.985, 2.41, 22.601], [6.344, 0.781, 18.937], [7.034, 2.991, 13.055], [6.73, 10.266, 15.099], [8.146, 1.913, 14.464], [6.583, 7.192, 14.726], [10.572, 5.065, 11.777], [8.135, 6.335, 14.955], [3.524, 1.796, 14.152], [6.017, 5.94, 12.812], [4.357, 6.644, 12.873], [9.725, 1.502, 13.238], [2.777, 1.958, 12.459], [8.956, 3.118, 17.69], [2.232, 9.808, 10.956], [0.597, 8.872, 13.532], [8.382, 0.726, 16.806], [9.5, 8.579, 18.231], [2.764, 8.777, 18.997], [0.868, 2.67, 18.405], [9.887, 0.584, 18.948], [10.214, 1.818, 17.389]]}, "run_times": ["melt and quench of 2 cells with the learned potential PET-MAD, 64 runs (164 atoms): 3,174 to 5,339 s each on 4 vCPUs (AMD EPYC, Intel Xeon).", "r²SCAN relaxation, 128 runs (164 atoms): 105 to 850 s each on 16 vCPUs (AMD EPYC, Intel Xeon).", "HSE06 single point, 4 runs (164 atoms): 424 to 1,184 s each on 16 vCPUs (AMD EPYC, Intel Xeon)."]}